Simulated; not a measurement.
{"step": "CHNH* → CH* + NH*", "face": "NiSi(010)", "about": "Part of a network of reactions for the thermal atomic layer deposition of NiSi on itself. The slab was cut from the crystal at rev-vdW-DF2's lattice (a = 5.156, b = 3.364, c = 5.600 Å), and is 6.7 Å thick, with its lowest 40% of atoms held and Ni and Si outermost. In rev-vdW-DF2 its surface energy is 16% above that of the lowest face that was tried, (111), at chemical potentials midway between those of the film's equilibria with its two neighbouring solids. In rev-vdW-DF2's tests of this slab with Cl, CO and an adatom, a finer k-mesh than the energies' moved an energy of adsorption by up to 0.01 eV (0.9%), a wider cell (where the site was the same) by 0.05 eV (3.9%), and more held layers by 0.03 eV (2.3%), where the percentages are of those energies' mean size. Large adsorbates in the wide cell also shift the top atoms sideways, by up to 0.5 Å, which those tests don't cover. ", "method": "Plane-wave PAW DFT in our DFT code. rev-vdW-DF2 made the structures and vibrations, from starts that learned potentials proposed, and r²SCAN+rVV10, optB88-vdW and RPBE are single points on those structures. optB88-vdW is close kin to rev-vdW-DF2, so their agreement shows little, and RPBE has no dispersion, so it binds large fragments too weakly. A star marks what is adsorbed. Each fragment is alone in its cell on a clean face, where a film that grows is crowded and rough. Energies are electronic, with no zero-point energy unless they say so. The slab is Ni40Si40, with its lowest 32 atoms held, in a cell of 1.16 nm² by 22.5 Å, with a dipole correction. Its k-mesh is 2×2 shifted for structures and 3×3 shifted for energies, which are extrapolated from a Gaussian smearing of 0.2 eV. Each energy had a search for lower electronic states. rev-vdW-DF2's also tested for a magnet, and the other methods have spin only where it found one. Wavenumbers are with the slab held still, so by the reduced mass the stretch of a bond to one of its atoms is too low, by up to about half where that atom is much the lighter. Reactants and products are each at their lowest found, and apart, from runs that aren't among those timed here. Atoms count as bonded within 1.22 times the sum of their covalent radii plus 0.1 Å, and hollows of different stacking aren't told apart.", "search": "The learned potential PET-MAD began 18 scans and 40 guesses with the bonds half made, and refined the lowest, which it also tried at 24 other places. Another learned potential climbed from 32 copies of the lowest tops. DFT tried 3 of the lowest paths, and a lower one may exist. Moves between sites and conformers are taken to be faster than the step. One calculator jumped between all these structures, which is the likely cause of any warning on its trajectory's energy.", "known_errors": ["Against 15 barriers of small molecules on Ru, Rh, Ir and NiAl, derived from measurements (three are those of functionals that match molecular beams, one of them RPBE), the mean absolute error was 0.41 eV (46% of the mean size) in rev-vdW-DF2, 0.50 (55%) in r²SCAN+rVV10, 0.35 (39%) in optB88-vdW and 0.16 (18%) in RPBE. On average rev-vdW-DF2 put the 7 from the gas 0.56 eV (77%) too low, the 5 splittings on the surface 0.29 eV (31%) too low and the 3 recombinations 0.28 eV (22%) too high. In rev-vdW-DF2, 29 differences between them of over 0.2 eV (0.87 on average) were 58% off, and 86% had the right sign. So rev-vdW-DF2 missed our pass mark (0.2 eV and 25%, with differences under 50% off and 85% right in sign). RPBE met it. Trends between faces are barely tested. No measured case had a halogen, a precursor or a large ligand, or was on Mo or a silicide.", "A random 162 steps were searched again on PET-MAD alone, about three times as hard and from another seed. In rev-vdW-DF2 its top was over 0.1 eV lower (about 14% of a typical barrier) in 24, and that much higher in 11. Only 10 of the lower ones were converged saddles that lead to the products, and those were at most 0.5 eV lower.", "As a test of the program alone, VASP made r²SCAN+rVV10 single points on the same structures for 1099 steps of smaller fragments without spin. Its barriers differed from our DFT code's by a mean 0.004 eV (0.6% of their mean size), and by at most 0.03."], "outcome": "The top is a saddle that was converged on DFT's forces, with a negative curvature along its mode. DFT relaxations from its two sides gave the structures before and after it. Those could stop at 0.05 eV/Å, so either may be a shelf and no true minimum.", "top_above_the_reactants_eV": {"rev-vdW-DF2": 1.34, "r²SCAN+rVV10": 1.43, "optB88-vdW": 1.31, "RPBE": 1.36, "range": "0.12 eV, 9% of their mean size (0.12 eV without RPBE)"}, "reaction_energy_eV": {"rev-vdW-DF2": -0.63, "r²SCAN+rVV10": -0.77, "optB88-vdW": -0.67, "RPBE": -0.59, "range": "0.18 eV, 27% of their mean size (0.14 eV without RPBE)", "signs": "agree"}, "rates": {"about": "By transition-state theory, at kT/h over the highest in free energy of the top and the two sides, with no tunnelling, diffusion or count of equivalent paths. Where two fragments meet, a constant is per site, and is to be multiplied by both coverages. The adsorbate's atoms vibrate harmonically on a rigid slab, with imaginary modes and those under 50 cm⁻¹ raised to that, which understates the entropy of what is loosely bound.", "°C": [200, 300, 400], "forward": {"rev-vdW-DF2_zero_point_change_to_the_top_eV": -0.1, "rev-vdW-DF2_prefactor_over_the_top_at_300_°C_per_s": "6.5e+12", "log10_rate_constant_per_s": {"rev-vdW-DF2": [-0.4, 1.9, 3.6], "r²SCAN+rVV10": [-1.4, 1.1, 2.9], "optB88-vdW": [-0.2, 2.1, 3.8], "RPBE": [-0.7, 1.7, 3.4], "range": [1.2, 1.0, 0.9], "range_without_RPBE": [1.2, 1.0, 0.9]}}, "backward": {"rev-vdW-DF2_zero_point_change_to_the_top_eV": -0.03, "rev-vdW-DF2_prefactor_over_the_top_at_300_°C_per_s": "8.8e+12", "log10_rate_constant_per_s": {"rev-vdW-DF2": [-7.7, -4.1, -1.5], "r²SCAN+rVV10": [-10.2, -6.1, -3.2], "optB88-vdW": [-7.9, -4.2, -1.6], "RPBE": [-7.5, -3.9, -1.4], "range": [2.7, 2.2, 1.8], "range_without_RPBE": [2.5, 2.0, 1.7]}}}, "in_rev-vdW-DF2": {"apart": {"CHNH*": "C to 1 Ni and 1 Si; N to 1 Si", "CH*": "C to 1 Ni and 2 Si", "NH*": "N to 1 Ni and 2 Si"}, "along_the_path": {"before": {"eV_against_the_top_on_the_structures_mesh": -0.97, "parting_C1–N3_Å": 1.38, "bonded": "C to 1 Ni and 1 Si; N to 1 Ni and 1 Si"}, "top": {"eV_against_the_top_on_the_structures_mesh": 0.0, "parting_C1–N3_Å": 2.16, "bonded": "C to 1 Ni and 2 Si; N to 1 Ni and 1 Si"}, "after": {"eV_against_the_top_on_the_structures_mesh": -1.79, "parting_C1–N3_Å": 3.02, "bonded": "C to 2 Ni and 2 Si; N to 1 Ni and 2 Si"}}, "at_the_top": {"bonds_to_the_slab_Å": {"C1–Si(s)": [1.88, 2.13], "C1–Ni(s)": [2.01], "N3–Si(s)": [1.75], "N3–Ni(s)": [2.08]}, "own_bonds_Å": {"C1–H2": 1.1, "N3–H4": 1.03}, "bader_charge_e": -1.97, "bader_charges_e": {"C1": -1.07, "H2": 0.07, "N3": -1.34, "H4": 0.37}, "work_function_eV": {"clean": 5.01, "with_it": 4.62}, "d_band_centre_of_the_bonded_atoms_when_clean_eV": -1.77, "largest_move_of_a_slab_atom_Å": 0.31, "wavenumbers_cm-1": "307i 216 317 402 578 615 643 721 867 914 2976 3361", "structure_Å": "C1 0.00 0.00 0.93; H2 -0.13 0.08 2.02; N3 0.95 -1.94 1.07; H4 0.84 -2.09 2.08; Si(s) 1.40 0.85 -0.01; Si(s) -0.45 -1.88 0.01; Ni(s) -1.78 -0.04 -0.01; Ni(s) 2.68 -2.50 0.07"}}, "run_times": ["a search for a fragment's poses with the learned potential PET-MAD (84 atoms): 154 s on 16 vCPUs (AMD EPYC).", "a search for a step's saddles with the learned potential PET-MAD (84 atoms): 1,160 s on 16 vCPUs (Intel Xeon).", "rev-vdW-DF2 search for a saddle and its ends in our DFT code, with the learned potential PET-MAD choosing the steps (84 atoms): 885 s on 16 vCPUs (AMD EPYC).", "rev-vdW-DF2 relaxation of a slab in our DFT code (80 atoms): 40 s on 16 vCPUs (Intel Xeon).", "rev-vdW-DF2 single point on a slab in our DFT code, with a search for lower electronic states, 3 runs (80 to 84 atoms): 25 to 696 s each on 16 vCPUs (AMD EPYC, Intel Xeon).", "r²SCAN+rVV10 single point on a slab in our DFT code, with a search for lower electronic states, 2 runs (80 to 84 atoms): 163 to 243 s each on 16 vCPUs (AMD EPYC, Intel Xeon).", "optB88-vdW single point on a slab in our DFT code, with a search for lower electronic states, 2 runs (80 to 84 atoms): 48 to 54 s each on 16 vCPUs (AMD EPYC, Intel Xeon).", "RPBE single point on a slab in our DFT code, with a search for lower electronic states, 2 runs (80 to 84 atoms): 28 to 54 s each on 16 vCPUs (AMD EPYC, Intel Xeon).", "searches for saddles and their ends with a learned potential, and not DFT (84 atoms): 18 s on one shared H100.", "rev-vdW-DF2 force constants of an adsorbate by finite differences in our DFT code (84 atoms): 1,119 s on 16 vCPUs (Intel Xeon)."]}